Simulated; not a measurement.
{"formula": "HfS2", "space_group": "P-3m1", "property": "lattice thermal conductivity", "of": {"temperature_K": 600}, "method": {"name": "the phonons' Boltzmann equation with three-phonon, four-phonon and isotope scattering, and wave-like tunnelling between branches, on forces from r²SCAN+rVV10", "program": "The DFT code, phono3py 4.13 and FourPhonon 1.3, with our own scripts for the force constants", "known_error": "In our test of r²SCAN+rVV10 near 300 K on 14 crystals of layers or chains, and none of molecules, it was typically a factor of 1.4 from the measured value, and mostly too high."}, "notes": ["The conductivity is a mean over directions, for the perfect lattice as it is at 0 K, whether or not that survives to this temperature.", "The force constants were fitted to the forces in 96 randomly displaced supercells, with Born charges found by perturbation theory with r²SCAN.", "Across weak bonds the value is the least sure: in three layered crystals, other random supercells moved it by 11 to 24%, and the ratio of the best direction to the worst by up to 37%.", "The strongest bonds set the cubic forces' share, which says little of a loosely held atom.", "The carriers' medians are weighted by the heat that each mode carries, and that of the free path needn't be the product of the other two. These medians follow whichever modes still carry the heat, so more scattering can raise them.", "The carriers' speed along a direction is only its part that way, and the figures that name no direction are of the mean.", "Branches are counted from the lowest at each wavevector.", "The phonons' mesh has 5,733 wavevectors, and a listed mode's share of the heat is that of all its equivalent wavevectors together. The modes nearest Γ also stand for the longer waves that the mesh misses, so their shares, and those of the lowest frequencies, depend on the mesh.", "Tunnelling between branches is in the conductivity, and is left out of the shares of the heat and of the medians. Tunnelling isn't calculated again for any figure in grains, with one isotope or without four-phonon scattering.", "The grains' walls are taken to scatter every phonon.", "Wavevectors q are in the reciprocal axes of the conventional cell.", "The values leave out spin–orbit coupling.", "The remaining notes are on the crystal's structure and ground state.", "The gap in r²SCAN+rVV10 is typically 20 to 30% too narrow, by our tests."], "caution": "Some of these results are doubtful; see the notes after them.", "structure": {"cell": {"a": 3.63, "c": 5.879}, "sites": [["Hf", "1a", 0, 0, 0], ["S", "2d", "1/3", "2/3", 0.2446]], "relaxed_in": "r²SCAN+rVV10", "starting_structure": "a calculated one from the Materials Project"}, "values": {"conductivity_W_per_m_K": 6.2, "conductivity_by_axis_W_per_m_K": {"a": 8.6, "b": 8.6, "c": 1.4}, "isotopically_pure_conductivity_W_per_m_K": 6.2, "conductivity_in_100_nm_grains_W_per_m_K": 3.9, "lattice_thermal_diffusivity_mm2_per_s": 3.5, "isochoric_heat_capacity_MJ_per_m3_K": 1.8, "heat_carriers": {"median_free_path_nm": 40, "median_speed_km_per_s": 3.1, "median_lifetime_ps": 12, "percent_of_heat_capacity_that_carries_half_the_heat": 1.6}, "heat_carriers_along_the_best_direction": {"median_speed_km_per_s": 2.5, "median_lifetime_ps": 11, "percent_of_heat_capacity_that_carries_half_the_heat": 0.91}, "heat_carriers_along_the_worst_direction": {"median_speed_km_per_s": 1.5, "median_lifetime_ps": 37, "percent_of_heat_capacity_that_carries_half_the_heat": 0.19}, "frequency_below_which_heat_is_carried_cm-1": {"50%": 45, "90%": 121}, "percent_of_heat_by_frequency_cm-1": {"0 to 20": 10, "20 to 40": 34, "40 to 60": 13, "60 to 80": 9, "80 to 100": 14, "100 to 120": 10, "120 to 140": 5, "140 to 160": 1, "over 160": 4}, "percent_of_heat_by_branch": {"1": 16, "2": 26, "3": 53, "4": 1, "5": 1, "6": 0, "7 to 9": 2}, "modes_that_carry_the_most_heat": [{"branch": 3, "at": "q = (1/21, 0, 0)", "equivalent_wavevectors": 6, "frequency_cm-1": 25, "speed_km_per_s": 4.9, "lifetime_ps": 98, "percent_of_heat": 5.0}, {"branch": 3, "at": "q = (1/21, 0, 1/13)", "equivalent_wavevectors": 6, "frequency_cm-1": 25, "speed_km_per_s": 4.8, "lifetime_ps": 110, "percent_of_heat": 4.4}, {"branch": 3, "at": "q = (0, 1/21, 1/13)", "equivalent_wavevectors": 6, "frequency_cm-1": 26, "speed_km_per_s": 4.8, "lifetime_ps": 74, "percent_of_heat": 3.0}, {"branch": 2, "at": "q = (1/21, 0, 0)", "equivalent_wavevectors": 6, "frequency_cm-1": 16, "speed_km_per_s": 3.1, "lifetime_ps": 130, "percent_of_heat": 2.6}, {"branch": 2, "at": "q = (0, 1/21, 1/13)", "equivalent_wavevectors": 6, "frequency_cm-1": 16, "speed_km_per_s": 2.9, "lifetime_ps": 150, "percent_of_heat": 2.2}, {"branch": 3, "at": "q = (1/21, 0, 2/13)", "equivalent_wavevectors": 6, "frequency_cm-1": 27, "speed_km_per_s": 4.1, "lifetime_ps": 83, "percent_of_heat": 2.0}, {"branch": 3, "at": "q = (0, 1/21, 2/13)", "equivalent_wavevectors": 6, "frequency_cm-1": 29, "speed_km_per_s": 4.3, "lifetime_ps": 50, "percent_of_heat": 1.3}, {"branch": 2, "at": "q = (1/21, 0, 1/13)", "equivalent_wavevectors": 6, "frequency_cm-1": 18, "speed_km_per_s": 2.9, "lifetime_ps": 80, "percent_of_heat": 1.2}], "heat_capacity_weighted_anharmonic_linewidth_percent_of_frequency": 6.0, "cubic_forces_at_classical_thermal_displacements_percent_of_harmonic": 24, "four_phonon_percent_of_heat_carrying_phonons_scattering": 11, "tunnelling_percent_of_conductivity": 2}, "ground_state": {"method": "r²SCAN+rVV10", "program": "dft", "energy_above_hull_meV_per_atom": 0, "magnetic_order": "none"}, "notes_on_the_results": {"notes": ["The conductivity would be 14% higher without four-phonon scattering, and 6% lower in the relaxation-time approximation.", "Our own correction for the longest sound waves, which phono3py's mesh samples poorly, gives 8% of the conductivity.", "At 600 K its phonons are strongly damped. Heat then also shifts their frequencies, which is left out, and can change the value by a third or more.", "A separate calculation of its harmonic spectrum, by frozen waves, found no imaginary mode at its own wavevectors.", "The remaining notes are on the crystal's structure and ground state.", "Only estimates put some other structures of this formula higher, so one may still be lower. They rest on stored DFT results in the DFT code's r²SCAN, shifted by a fit to the scale of the DFT code's r²SCAN+rVV10. Only the shift depends on structures that a learned potential relaxed."]}, "run_times": {"this_property": ["Drawing of randomly displaced supercells: 1 s on 4 vCPUs (AMD EPYC).", "r²SCAN+rVV10 single point, 46 runs: from 13 s (24 atoms, 18 k-points) to 43 s (30 atoms, 3×3×3 k-mesh) on 16 vCPUs, summing to 19 min.", "r²SCAN+rVV10 single point, 54 runs: from 36 s (18 atoms, 18 k-points) to 96 s (30 atoms, 2×2×2 k-mesh) on 4 vCPUs, summing to 54 min.", "r²SCAN DFPT permittivity and Born charges with their ground state (3 atoms, 288 k-points, 288-point k-mesh for the field's response in a reduced basis): 1.7 min on 4 vCPUs (AMD EPYC).", "phono3py and FourPhonon, phonon Boltzmann transport with three-phonon scattering and randomly sampled four-phonon processes, after a fit of force constants to given forces (3 atoms, 5,733 three-phonon q-points): 12 min on 16 vCPUs (AMD EPYC).", "Together these used 12 vCPU-hours."]}}